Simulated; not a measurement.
{"formula": "TlCu2SnF8", "space_group": "P-1", "property": "magnetic ground state among collinear orders", "method": {"name": "r²SCAN+U (U = 3 eV on Cu)", "program": "dft", "known_error": "It can choose the wrong order, or give one to a crystal that really has none, and on three antiferromagnets of divalent Cu in our tests, r²SCAN with a U made the strongest coupling 1.3 to 1.9 times the measured one. Its competing phases and elements may have used any of our builds. Put on one zero, their energies agreed within 0.13 meV per atom in nine of ten, but about one magnetic run in fifty ended in another state."}, "notes": ["The moments are spins alone, and a site's is that within a sphere whose radius is about 0.4 of its atom's shortest bond.", "A label such as Cu2 counts that element's sites, in the structure's order.", "The values with spin–orbit coupling rest on a further run, with no atom moved and the spins started along c. All the others leave it out.", "With a U, an order of the d orbitals can distort a crystal far more than it really does."], "caution": "Some of these results are doubtful; see the notes after them.", "values": {"magnetic_order": "ferromagnetic", "kind_of_order_is_decided_in_this_method": false, "net_moment_μB_per_formula_unit": 1.0, "magnetisation_T": 0.061, "site_moments_μB": {"Cu2": 0.31, "Cu1": 0.53, "F6": 0.04, "F3": 0.07}, "spin_polarisation_at_fermi_level_percent": -100, "whole_band_gap_of_the_insulating_spin_eV": 3.11, "with_spin_orbit": {"sizes_of_spin_moments_μB": {"Cu": {"from": 0.31, "to": 0.52}}, "net_spin_moment_μB_per_formula_unit": 1.0}, "without_it_on_the_same_k_points": {"sizes_of_spin_moments_μB": {"Cu": {"from": 0.31, "to": 0.53}}, "net_spin_moment_μB_per_formula_unit": 1.0}, "list_of_orders_from_another_structure_or_filling": [{"order": "spins opposed in none of the Cu–Cu pairs at 3.05 Å, none at 5.02 Å and all at 5.50 Å", "energy_meV_per_magnetic_atom": -0.1}, {"order": "parallel spins", "energy_meV_per_magnetic_atom": 0}, {"order": "spins opposed in none of the Cu–Cu pairs at 3.05 Å, half at 5.02 Å and none at 5.50 Å", "energy_meV_per_magnetic_atom": 0.0}, {"order": "spins opposed in none of the Cu–Cu pairs at 3.05 Å, half at 5.02 Å and all at 5.50 Å", "energy_meV_per_magnetic_atom": 0.1}, {"order": "spins opposed in all of the Cu–Cu pairs at 3.05 Å, half at 5.02 Å and all at 5.50 Å", "energy_meV_per_magnetic_atom": 34}]}, "structure": {"cell": {"a": 5.293, "b": 7.699, "c": 10.27, "alpha": 74.65, "beta": 87.09, "gamma": 71.77}, "sites": [["Tl", "2i", 0.1363, 0.39, 0.8417], ["Cu", "2i", 0.1235, 0.2904, 0.509], ["Cu", "2i", 0.3897, 0.7192, 0.9797], ["Sn", "2i", 0.2389, 0.9976, 0.2554], ["F", "2i", 0.0219, 0.7736, 0.8573], ["F", "2i", 0.051, 0.0624, 0.6292], ["F", "2i", 0.0888, 0.5398, 0.3846], ["F", "2i", 0.1826, 0.8537, 0.1309], ["F", "2i", 0.2857, 0.1551, 0.3717], ["F", "2i", 0.3333, 0.4833, 0.0938], ["F", "2i", 0.4709, 0.9464, 0.8636], ["F", "2i", 0.4933, 0.2242, 0.6333]], "relaxed_in": "r²SCAN+U (U = 3 eV on Cu)", "starting_structure": "a calculated one from the Alexandria database"}, "ground_state": {"method": "r²SCAN+U", "program": "dft", "energy_above_hull_meV_per_atom": 79}, "notes_on_the_results": {"notes": ["By their coarse meshes of k-points, the list's energies can be several meV off.", "The runs in the list of orders had another structure, spin state or filling of the orbitals than the ground state, so their energies don't measure the coupling of its spins.", "The polarisation is averaged over about 0.1 eV, and is negative since it favours the minority spin.", "The crystal's relaxation began in space group P-1 with 12 atoms in the primitive cell, and didn't keep that symmetry.", "The lowest calculated mixture of competing phases rests on the fitted energy of Cu, with which that metal's compounds are usually off by 0.1 eV for each of its atoms, and seldom by over 0.3. Alloys and other metal-rich compounds of Cu are left out in r²SCAN+U, and one of them might lower the mixture.", "The magnetic order is undecided, since an order that lay near or below parallel spins in rougher runs has no final run on this structure. The values are for the lowest that has one.", "This is the lowest state found from 32 collinear starts. The list's distances and energies, per Cu, are from rougher runs with fewer k-points, on one structure from earlier in the search, far from the final one. With the two compared states relaxed and with the full k-points, the best other state (spins opposed in half of the pairs at 3.05 Å, half at 5.02 Å and none at 5.50 Å) lies 18.1 meV per Cu higher. The list leaves out further states, from +1.7 up.", "Parallel spins gain 86 meV per Cu by a distortion that changes the crystal's symmetry, to which an opposed order led.", "Another order, which lay 0.1 meV per Cu below parallel spins in the rougher runs, has no final run on this state's structure. So their lead may be smaller.", "The electrons with a U may settle in several states, and this is the lowest that a search found in this cell. The orbitals with a U have less symmetry than the starting structure, and the atoms were free to follow.", "The ground state's Fermi level lies about 0.3 eV above a gap of about 1.3 eV, with 2 electrons between them for every 24 atoms, and about 0.3 eV below a gap of about 1.2 eV, with 2 holes between them for every 24 atoms. It is a half-metal, with its gap in the majority spin.", "The crystal comes out as a metal with its U, which suits insulators: a U favours moments, and an order of charges or orbitals that would open a gap can be missed."]}}